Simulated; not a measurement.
{"film": "organosilicate glass (SiCOH) with two methyl groups to three Si", "guest": "Pd", "charge": "0", "method": "Plane-wave PAW DFT in our DFT code, at Γ, in fixed periodic cells with one added atom of the guest. Many starts were proposed by a learned potential, and r²SCAN found every structure here, with a cutoff of 330 eV, coarse grids and a held total spin. Energies are single points at those structures, with a free spin and the program's search for lower electronic states, in r²SCAN, r²SCAN+rVV10 and PBEsol at 570 eV, and in HSE06 and DD-PBE0 at 510 eV. (The cutoffs are smooth, and the program's warnings quote their upper ends, 10% higher.) Another method may prefer another site, spin or path than r²SCAN's. DD-PBE0 is PBE0 with 1/ε∞ of exact exchange, here 0.48. A full shell with a wide gap was tested for a magnetic state only in r²SCAN. There is no spin–orbit coupling, and no thermal or zero-point term. A cell's highest filled and lowest empty Kohn–Sham levels are given where they lie at the guest, shifted for its images, which can put them outside the gap.", "cells": "The film is modelled by 5 periodic cells, with no surface, which were chosen from 12 for a low energy and a wide gap. Each was built from chosen groups, with no dangling bond, by Wooten, Winer and Weaire's bond switching on our own rough springs, at a chosen 1.45 g/cm³, so its chemistry is assumed, and a deposited film has more defects. The learned potential PET-MAD-S 1.6 then relaxed each, with or without a brief anneal, and kept whichever of 50 or more local disturbances lowered it, and r²SCAN+rVV10 relaxed it to zero stress. This record uses 4 of them.", "check_against_measurements": "This film and charge haven't been checked. In the method's main check, which it missed, singly charged ions' barriers in SiO₂ and As₂Se₃ were about a quarter too low. Six looser comparisons were from 56% too low to 31% too high, and four disputed or doubtful measurements were missed by factors of 2 to 9.", "known_errors": "Cells' barriers scatter by a median 21% of their mean. A missed chain leaves a barrier too high, and a missed site too low. Searched twice as hard from another seed, 11 barriers under 2.8 eV moved by a mean of 7% (37% at worst). Higher ones are usually too high: 11 moved by a mean of 12% (39% at worst), mostly downwards. The RPA, at r²SCAN's structures, differed from 113 full shells' barriers by a mean of 4%, and VASP's r²SCAN from 14 barriers by 1%. In cells four times as large, 9 barriers at charge +1 moved by a mean of 1.4%, and 3 other saddles weren't found again. Real films have rarer and deeper traps, and other defects, than a few small cells do.", "film_alone": {"atoms_in_a_cell": {"Si": 27, "C": 18, "O": 45, "H": 54}, "density_g_per_cm3": 1.6, "r²SCAN_permittivity_at_Γ_as_a_median_of_three_cells": {"static": 3.08, "optical": 2.09}, "gap_at_Γ_eV": {"r²SCAN": 6.3, "r²SCAN+rVV10": 6.16, "PBEsol": 5.66, "HSE06": 7.13, "DD-PBE0": 9.95}}, "definitions": "A cell's barrier is the highest top on the lowest chain of hops found that takes the guest from its lowest site to a site at least 10 Å away, and counts from the lowest site. The search, in r²SCAN, pulled the guest from the low sites in many directions, ran elastic bands between some of them, converged the saddles that mattered, and relaxed to both sides of each. The other methods were run only at the first site and r²SCAN's one or two highest tops, so they can miss their own highest. It's that atom's own barrier, with no field and no other defect. The charge is the whole cell's, and the barrier has no correction for its images. The film's strain energy is that of its atoms as they stand, with the guest taken away, over the untouched film. Its lasting change compares the last site with the first, each emptied and relaxed. Two of the film's atoms count as bonded up to 0.33 Å over their covalent radii's sum, unless both are Si, Ge, B or P and they share two or more N, O or C neighbours. A bond is listed as broken or made only if their distance also changes by over 0.5 Å, and a metal's contacts with metals, Si or Ge aren't listed.", "this_charge's_mean_energy_over_the_stablest_at_mid-gap_eV": {"r²SCAN": 0.0, "HSE06": 0.0}, "mean_barrier_eV": {"r²SCAN": 0.74, "r²SCAN+rVV10": 0.74, "PBEsol": 0.81, "HSE06": 0.58, "DD-PBE0": 0.36}, "methods_spread_percent_of_r²SCAN's": 61, "methods_agree_on_the_cells'_order": true, "rates": {"about": "log₁₀ of the rate a second of such a move, from each method's mean barrier, with an assumed prefactor of 10¹³ a second, no field, and the film and the charge unchanged. An error of 0.2 eV is 1.5 powers of ten at 400 °C.", "100 °C": {"r²SCAN": 3.0, "r²SCAN+rVV10": 3.0, "PBEsol": 2.1, "HSE06": 5.2, "DD-PBE0": 8.1, "r²SCAN's_slowest_and_fastest_cells": [1.7, 4.8]}, "400 °C": {"r²SCAN": 7.5, "r²SCAN+rVV10": 7.5, "PBEsol": 6.9, "HSE06": 8.7, "DD-PBE0": 10.3, "r²SCAN's_slowest_and_fastest_cells": [6.7, 8.5]}}, "by_cell": {"cell 1": {"search": "163 pulls and 6 bands met 124 sites and 34 converged saddles, in 7,745 force calls, of which the last 3,969 gained little or nothing.", "barrier_eV": {"r²SCAN": 0.61, "r²SCAN+rVV10": 0.61, "PBEsol": 0.74, "HSE06": 0.43, "DD-PBE0": 0.17}, "r²SCAN": {"lowest_site": {"film's_bonds_changed": {"broken": {"Si–C": 1}}, "neighbours_Å": "C 2.01, H 2.11, Si 2.24", "guest's_Bader_charge_e": -0.36, "cell's_moment_μB": 0, "highest_filled_level": {"over_the_film's_valence_edge_eV": 1.9, "share_on_the_guest": 0.66}, "lowest_empty_level": {"over_the_film's_valence_edge_eV": 5.31, "share_on_the_guest": 0.33}, "film's_strain_energy_eV": 3.88, "atoms_within_3.6_Å_of_the_guest_xyz": "C 0.71 -1.59 -1.00; H 0.77 1.72 0.96; Si -1.01 -1.42 1.41; H -1.01 2.08 0.81; H -0.74 1.44 -1.87; H 0.64 -1.27 -2.05; H 1.75 -1.67 -0.69; C -0.12 2.15 1.45; H 0.22 -2.55 -0.90; H -1.91 -0.87 -1.91; H -0.29 1.61 2.38; H 0.82 1.17 -2.67; C 0.11 1.93 -2.36; O -2.32 -0.60 1.99; H 0.59 2.61 -1.66; O -0.07 -1.76 2.71; O -1.56 -2.87 0.88; H 2.91 -1.16 1.51; H 1.90 0.24 3.02"}, "highest_top": {"distance_from_the_lowest_site_Å": 2.5, "film's_bonds_changed_since_then": {"made": {"Si–C": 1}}, "neighbours_Å": "H 1.77, H 1.94, H 2.05, H 2.29", "guest's_Bader_charge_e": 0.05, "cell's_moment_μB": 0, "highest_filled_level": {"over_the_film's_valence_edge_eV": 2.94, "share_on_the_guest": 0.79}, "film's_strain_energy_eV": 0.39, "atoms_within_3.6_Å_of_the_guest_xyz": "H -1.75 0.10 -0.21; H 0.41 0.18 1.89; H 0.21 2.01 0.35; H 1.63 1.46 -0.66; C -2.03 -0.89 -0.72; H 1.30 -1.38 1.70; C 1.08 2.34 -0.27; C 1.02 -0.59 2.41; Si -0.95 -2.33 -1.16; O 0.42 -2.02 -1.97; H -2.53 -0.57 -1.63; H -2.80 -1.30 -0.05; O -0.57 -3.29 0.11; H 1.92 -0.10 2.78; H 1.75 2.89 0.38"}, "hops": [{"top_eV": 0.61, "neighbours_at_the_top_Å": "H 1.77, H 1.94, H 2.05, H 2.29", "next_site_eV": 0.33, "neighbours_there_Å": "H 1.92, H 1.96, H 2.01, H 2.12", "guest_moves_Å": 3.9, "film's_largest_move_Å": 2.2, "lesser_sites_passed": 6}, {"top_eV": 0.58, "neighbours_at_the_top_Å": "H 1.83, H 1.95, H 2.06", "next_site_eV": 0.21, "neighbours_there_Å": "H 1.85, H 1.93, H 1.96, H 2.01", "guest_moves_Å": 3.6, "film's_largest_move_Å": 0.3, "lesser_sites_passed": 1}, {"top_eV": 0.53, "neighbours_at_the_top_Å": "H 1.92, H 2.01, H 2.11, H 2.14", "next_site_eV": 0.35, "neighbours_there_Å": "H 1.84, H 1.95, H 1.98, H 2.27", "guest_moves_Å": 2.1, "film's_largest_move_Å": 1.3}, {"top_eV": 0.55, "neighbours_at_the_top_Å": "H 1.84, H 1.89, H 2.07, H 2.18", "next_site_eV": 0.28, "neighbours_there_Å": "H 1.95, H 1.95, H 2.09, H 2.26", "guest_moves_Å": 4.0, "film's_largest_move_Å": 0.8, "lesser_sites_passed": 4}, {"top_eV": 0.51, "neighbours_at_the_top_Å": "H 1.90, H 1.99, H 2.08, H 2.29", "next_site_eV": 0.36, "neighbours_there_Å": "H 1.86, H 1.94, H 2.02", "guest_moves_Å": 2.1, "film's_largest_move_Å": 2.6, "lesser_sites_passed": 1}, {"top_eV": 0.59, "neighbours_at_the_top_Å": "H 1.95, H 2.11, H 2.15", "next_site_eV": 0.39, "neighbours_there_Å": "H 1.94, H 2.00, H 2.03, H 2.25", "guest_moves_Å": 2.3, "film's_largest_move_Å": 1.2}], "film's_bonds_changed_at_the_end": {"made": {"Si–C": 1}}, "lasting_change_in_the_film_eV": 0.0}}, "cell 2": {"search": "115 pulls and 5 bands met 113 sites and 45 converged saddles, in 7,918 force calls, of which the last 3,682 gained little or nothing.", "barrier_eV": {"r²SCAN": 0.76, "r²SCAN+rVV10": 0.76, "PBEsol": 0.88, "HSE06": 0.56, "DD-PBE0": 0.3}, "r²SCAN": {"lowest_site": {"film's_bonds_changed": {"broken": {"Si–C": 1}}, "neighbours_Å": "C 2.02, H 2.05, H 2.19, Si 2.23", "guest's_Bader_charge_e": -0.37, "cell's_moment_μB": 0, "highest_filled_level": {"over_the_film's_valence_edge_eV": 2.07, "share_on_the_guest": 0.65}, "lowest_empty_level": {"over_the_film's_valence_edge_eV": 5.55, "share_on_the_guest": 0.33}, "film's_strain_energy_eV": 3.58, "atoms_within_3.6_Å_of_the_guest_xyz": "C 1.03 -1.66 -0.53; H -0.43 1.99 0.22; H -1.96 0.96 0.19; Si 0.97 -0.44 1.95; H 0.42 -1.99 -1.38; C -1.54 1.98 0.27; H 2.03 -1.39 -0.86; H 1.52 2.11 -0.65; H 1.09 -2.48 0.18; H -1.84 -1.99 0.58; H -2.14 -1.75 -1.15; O 0.65 0.84 2.95; H -1.78 2.32 1.28; O 0.37 -1.75 2.71; H -2.26 -0.65 2.27; O 2.61 -0.62 1.93; C -2.53 -2.21 -0.24"}, "highest_top": {"distance_from_the_lowest_site_Å": 8.3, "film's_bonds_changed_since_then": {"made": {"Si–C": 1}}, "neighbours_Å": "H 1.90, H 2.04, H 2.05, H 2.06", "guest's_Bader_charge_e": 0.05, "cell's_moment_μB": 0, "highest_filled_level": {"over_the_film's_valence_edge_eV": 3.1, "share_on_the_guest": 0.77}, "film's_strain_energy_eV": 0.15, "atoms_within_3.6_Å_of_the_guest_xyz": "H 0.92 -0.48 1.59; H -1.50 -1.27 0.53; H 0.25 1.58 -1.28; H 1.79 0.80 -0.65; C 1.36 1.49 -1.42; C 1.02 -1.47 2.11; H -2.27 0.96 -1.46; H 0.05 -1.96 2.17; C -2.32 -1.92 0.11; H -2.38 -1.72 -0.96; O 0.91 -0.72 -2.99; H 1.79 2.47 -1.23; O 1.94 -2.71 -0.32; H -1.26 1.96 2.41; H -0.32 0.79 3.32; Si 1.67 0.72 -3.06"}, "hops": [{"top_eV": 0.7, "neighbours_at_the_top_Å": "H 1.85, H 1.89, H 2.02, H 2.03, H 2.13", "next_site_eV": 0.43, "neighbours_there_Å": "H 1.82, H 1.83, H 2.01", "guest_moves_Å": 2.9, "film's_largest_move_Å": 2.4}, {"top_eV": 0.64, "neighbours_at_the_top_Å": "H 1.92, H 1.94, H 1.94, H 2.10", "next_site_eV": 0.43, "neighbours_there_Å": "H 1.84, H 1.91, H 1.94, H 2.00", "guest_moves_Å": 2.1, "film's_largest_move_Å": 0.9}, {"top_eV": 0.66, "neighbours_at_the_top_Å": "H 1.80, H 1.97, H 2.00", "next_site_eV": 0.52, "neighbours_there_Å": "H 1.77, H 1.88, H 2.15", "guest_moves_Å": 2.0, "film's_largest_move_Å": 0.5}, {"top_eV": 0.67, "neighbours_at_the_top_Å": "H 1.78, H 1.83", "next_site_eV": 0.43, "neighbours_there_Å": "H 1.74, H 1.87, H 2.06", "guest_moves_Å": 1.9, "film's_largest_move_Å": 1.4}, {"top_eV": 0.76, "neighbours_at_the_top_Å": "H 1.90, H 2.04, H 2.05, H 2.06", "next_site_eV": 0.5, "neighbours_there_Å": "H 1.86, H 2.02, O 2.28, H 2.28", "guest_moves_Å": 3.0, "film's_largest_move_Å": 0.8, "lesser_sites_passed": 1}], "film's_bonds_changed_at_the_end": {"made": {"Si–C": 1}}, "lasting_change_in_the_film_eV": 0.0}}, "cell 3": {"search": "129 pulls and 3 bands met 116 sites and 33 converged saddles, in 6,868 force calls, of which the last 3,835 gained little or nothing.", "barrier_eV": {"r²SCAN": 0.75, "r²SCAN+rVV10": 0.78, "PBEsol": 0.79, "HSE06": 0.55, "DD-PBE0": 0.32}, "r²SCAN": {"lowest_site": {"film's_bonds_changed": {"broken": {"Si–C": 1}}, "neighbours_Å": "C 2.02, Si 2.23, O 2.44, O 2.48", "guest's_Bader_charge_e": -0.35, "cell's_moment_μB": 0, "highest_filled_level": {"over_the_film's_valence_edge_eV": 2.15, "share_on_the_guest": 0.74}, "lowest_empty_level": {"over_the_film's_valence_edge_eV": 5.83, "share_on_the_guest": 0.32}, "film's_strain_energy_eV": 3.73, "atoms_within_3.6_Å_of_the_guest_xyz": "C -0.41 -1.81 -0.78; Si 1.90 -0.54 -1.02; O -0.12 2.03 1.35; H -1.47 -1.68 -1.04; O -2.19 0.52 1.04; H -0.31 -2.52 0.05; H 0.12 -2.20 -1.65; Si -1.76 2.08 1.24; H 2.39 0.18 2.01; O 2.58 -1.87 -0.36; O 3.05 0.64 -0.84; O 1.83 -0.77 -2.67; Si 0.80 1.87 2.73; Si -2.84 -0.67 1.98; H -3.32 0.45 -1.24; C 2.46 1.23 2.30"}, "highest_top": {"distance_from_the_lowest_site_Å": 7.8, "film's_bonds_changed_since_then": {"made": {"Si–C": 1}}, "neighbours_Å": "H 1.87, H 1.95, H 2.00", "guest's_Bader_charge_e": 0.04, "cell's_moment_μB": 0, "highest_filled_level": {"over_the_film's_valence_edge_eV": 3.2, "share_on_the_guest": 0.8}, "film's_strain_energy_eV": 0.15, "atoms_within_3.6_Å_of_the_guest_xyz": "H 0.02 1.52 -1.09; H 1.62 -0.57 0.92; H -0.78 -1.73 -0.65; H -1.69 1.61 -0.35; C -0.80 2.18 -0.64; H -0.41 2.71 0.23; C 1.93 -0.37 1.98; H 1.81 0.70 2.17; O -2.62 -0.84 1.14; C -0.58 -2.81 -0.84; O -0.65 -1.11 2.82; H 3.03 0.63 -0.15; H 0.00 -3.21 0.00; H 0.04 -2.88 -1.73; Si 0.91 -1.38 3.13"}, "hops": [{"top_eV": 0.64, "neighbours_at_the_top_Å": "H 2.16, C 2.18, Si 2.26, O 2.40", "next_site_eV": 0.41, "neighbours_there_Å": "H 1.76, H 1.88, H 2.10", "guest_moves_Å": 2.6, "film's_largest_move_Å": 3.2, "lesser_sites_passed": 3}, {"top_eV": 0.65, "neighbours_at_the_top_Å": "H 1.86, H 1.94, H 2.04, H 2.21, H 2.23", "next_site_eV": 0.48, "neighbours_there_Å": "H 1.91, H 1.92, H 1.97, H 2.09", "guest_moves_Å": 2.3, "film's_largest_move_Å": 1.6, "lesser_sites_passed": 1}, {"top_eV": 0.71, "neighbours_at_the_top_Å": "H 1.94, H 1.95, H 2.15, H 2.19, H 2.25", "next_site_eV": 0.55, "neighbours_there_Å": "H 1.90, H 1.92, H 2.12, H 2.21", "guest_moves_Å": 2.3, "film's_largest_move_Å": 1.1}, {"top_eV": 0.65, "neighbours_at_the_top_Å": "H 1.95, H 1.98, H 2.17, H 2.18", "next_site_eV": 0.45, "neighbours_there_Å": "H 1.94, H 1.94, H 1.95, H 2.01", "guest_moves_Å": 2.3, "film's_largest_move_Å": 1.0}, {"top_eV": 0.75, "neighbours_at_the_top_Å": "H 1.87, H 1.95, H 2.00", "next_site_eV": 0.58, "neighbours_there_Å": "H 1.90, H 1.94, H 2.02, H 2.11", "guest_moves_Å": 2.4, "film's_largest_move_Å": 1.5}, {"top_eV": 0.74, "neighbours_at_the_top_Å": "H 1.78, H 2.00, O 2.44", "next_site_eV": 0.26, "neighbours_there_Å": "C 2.02, Si 2.22, O 2.43, O 2.58", "guest_moves_Å": 2.3, "film's_largest_move_Å": 2.6}], "film's_bonds_changed_at_the_end": {"broken": {"Si–C": 1}, "made": {"Si–C": 1}}, "lasting_change_in_the_film_eV": 0.0}}, "cell 4": {"search": "105 pulls and 3 bands met 95 sites and 15 converged saddles, in 5,080 force calls, of which the last 3,858 gained little or nothing.", "barrier_eV": {"r²SCAN": 0.84, "r²SCAN+rVV10": 0.8, "PBEsol": 0.84, "HSE06": 0.78, "DD-PBE0": 0.66}, "r²SCAN": {"lowest_site": {"film's_bonds_changed": {"broken": {"Si–C": 1}}, "neighbours_Å": "C 2.01, Si 2.24, O 2.32", "guest's_Bader_charge_e": -0.33, "cell's_moment_μB": 0, "highest_filled_level": {"over_the_film's_valence_edge_eV": 2.15, "share_on_the_guest": 0.73}, "lowest_empty_level": {"over_the_film's_valence_edge_eV": 5.59, "share_on_the_guest": 0.34}, "film's_strain_energy_eV": 3.92, "atoms_within_3.6_Å_of_the_guest_xyz": "C -1.09 -0.75 -1.51; Si -2.03 0.41 0.86; O 1.78 0.73 1.30; H -0.51 -1.64 -1.78; H 1.38 0.29 -2.08; H -1.04 -0.01 -2.31; H -2.13 -1.03 -1.39; H 2.82 0.10 -1.06; O 0.75 2.97 0.46; O -1.90 1.59 2.00; H 1.31 -2.28 1.81; Si 1.45 2.29 1.73; C 2.47 0.36 -2.05; H 2.38 -2.21 0.40; O -2.70 -0.87 1.63; H -0.63 2.28 -2.28; O -3.20 0.96 -0.15; C 2.33 -2.06 1.48; Si 2.84 -0.37 1.96"}, "highest_top": {"distance_from_the_lowest_site_Å": 1.8, "film's_bonds_changed_since_then": {"made": {"Si–C": 1}}, "neighbours_Å": "C 2.12, H 2.14, H 2.21, Si 2.29", "guest's_Bader_charge_e": -0.14, "cell's_moment_μB": 0, "highest_filled_level": {"over_the_film's_valence_edge_eV": 2.33, "share_on_the_guest": 0.74}, "lowest_empty_level": {"over_the_film's_valence_edge_eV": 5.14, "share_on_the_guest": 0.34}, "film's_strain_energy_eV": 1.72, "atoms_within_3.6_Å_of_the_guest_xyz": "C -0.39 0.78 -1.94; H 1.67 -1.23 0.55; H 0.62 0.38 -2.09; Si -1.86 1.27 -0.41; H 0.20 -2.76 -0.53; H -1.07 0.27 -2.61; H -0.34 1.84 -2.19; C 2.69 -1.03 0.17; H 0.53 -0.17 2.90; O -2.93 0.29 0.38; O 2.45 1.82 -0.17; O -1.57 2.61 0.50; H 2.70 -1.22 -0.90; H -1.86 -2.52 0.98; H -2.65 -1.48 -1.35; Si 3.31 0.66 0.58; O -1.94 0.07 2.84; O 0.83 3.13 1.47; Si -3.04 -0.54 1.77"}, "hops": [{"top_eV": 0.84, "neighbours_at_the_top_Å": "C 2.12, H 2.14, H 2.21, Si 2.29", "next_site_eV": 0.49, "neighbours_there_Å": "H 1.92, H 2.10, H 2.19, H 2.21, H 2.21", "guest_moves_Å": 4.3, "film's_largest_move_Å": 2.7, "lesser_sites_passed": 1}, {"top_eV": 0.6, "neighbours_at_the_top_Å": "H 1.84, H 1.89, H 2.24", "next_site_eV": 0.35, "neighbours_there_Å": "H 1.85, H 1.87, H 2.00, H 2.23", "guest_moves_Å": 2.0, "film's_largest_move_Å": 0.7}, {"top_eV": 0.63, "neighbours_at_the_top_Å": "H 1.88, H 2.00, H 2.10, H 2.15, H 2.26", "next_site_eV": 0.54, "neighbours_there_Å": "H 1.84, H 1.90, H 1.94, H 2.10", "guest_moves_Å": 2.0, "film's_largest_move_Å": 1.6, "lesser_sites_passed": 1}, {"top_eV": 0.69, "neighbours_at_the_top_Å": "H 1.90, H 1.98, H 2.10, H 2.12, H 2.18", "next_site_eV": 0.37, "neighbours_there_Å": "H 1.87, H 1.99, H 2.01, H 2.12", "guest_moves_Å": 2.3, "film's_largest_move_Å": 1.2}, {"top_eV": 0.52, "neighbours_at_the_top_Å": "H 1.98, H 1.99, H 2.05, H 2.06, H 2.06", "next_site_eV": 0.35, "neighbours_there_Å": "H 1.88, H 1.91, H 2.04, H 2.07", "guest_moves_Å": 2.0, "film's_largest_move_Å": 1.1, "lesser_sites_passed": 1}], "film's_bonds_changed_at_the_end": {"made": {"Si–C": 1}}, "lasting_change_in_the_film_eV": 0.0}}}, "run_times": ["further relaxations at one charge, in r²SCAN at the searches' cutoff, in our DFT code, 4 runs (145 atoms): 95 to 113 s each on one H100.", "a stretch of the search for hops, in r²SCAN at the searches' cutoff, in our DFT code, 4 runs (145 atoms): 602 to 910 s each on one H100.", "single points in r²SCAN, with the search for lower states, in our DFT code, 12 runs (144 to 145 atoms): 215 to 568 s each on 8 vCPUs (AMD EPYC 9755).", "single points in r²SCAN, then r²SCAN+rVV10, then PBEsol, with the search for lower states, in our DFT code, 12 runs (145 atoms): 161 to 291 s each on 8 vCPUs (AMD EPYC 9755).", "single points in HSE06, then DD-PBE0, with the search for lower states, in our DFT code, 7 runs (145 atoms): 764 to 952 s each on 16 vCPUs (AMD EPYC 9755, Intel Xeon 6975P-C).", "single points in HSE06, then DD-PBE0, with the search for lower states, in our DFT code, 5 runs (145 atoms): 32 to 49 s each on one H100.", "relaxations of the film with the guest taken out, in r²SCAN at the searches' cutoff, in our DFT code, 4 runs (144 atoms): 241 to 412 s each on 4 vCPUs (AMD EPYC 9755)."]}